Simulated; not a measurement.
{"subject": "A step of wet etching: the Si–O bond of Si(NH₂)₂(OH)–OSiH₃, attacked in water by H₂F₃⁻, with 3 further water molecules", "context": "The cluster is a free molecule that stands for one site of silicon oxynitride, with no lattice to hold it. The etchant is met in concentrated HF. Clusters and etchants are crossed systematically, so this needn't be a workable etch, and one step's rate isn't a film's etch rate.", "cluster_smiles": "N[Si:1](N)(O)[O:2][SiH3]", "etchant_smiles": "[F-:3].F.F", "numbered_atoms": "1 is the centre, 2 leaves it, and 3 or an atom like it attacks. Protons on N, O, S and halogens are free to move, so the names are of the starting forms.", "total_charge": -1, "method": {"search": "A learned potential (OrbMol-v2), with a correction for the solvent that we fitted to DFT, searched at random for the complexes, intermediates and saddles, with protons passing directly or by way of the other molecules. It kept only paths on which the named etchant breaks the named bond, though a water may bind the centre too, and which leave the cluster's other bonds whole. So an attack by another of the molecules, on another bond or on a capping group may be faster. Most of that search ran on a quicker network that we taught to copy the potential, which then refined the lowest. All structures are closed shells, so no path by way of radicals, or of the solid's own electrons and holes, was searched.", "structures_and_vibrations": "B3LYP-D4 in PySCF, in a C-PCM continuum of water with SMD's radii (but at least 2 Å for metals), then converged the lowest candidates, followed each saddle downhill to both its ends by relaxations in short steps, and gave the vibrations, by differences of its forces. Its basis is def2-SVP on H to F, and def2-TZVP on heavier atoms without the main groups' f functions, with diffuse functions on N, chalcogens and halogens. Every structure, vibration and energy here is from DFT or beyond. ", "energies": "Final energies are single points by PySCF, in the def2-TZVPD basis with density fitting, in SMD's continuum of water at 25 °C, with SMD18's radii for Br and I and at least 2 Å for each metal. Elements past Kr have def2's scalar-relativistic core potentials, and there is no other relativity, no spin–orbit coupling and no counterpoise correction. The second continuum is C-PCM, with 1.2 times the van der Waals radii (1.32 Å for H, and at least 2.4 Å for metals) and no surface tensions. The values in a vacuum are on the same structures. There most ions with two or more negative charges don't bind their last electrons, which only the basis holds in. CCSD(T) is a composite estimate of its basis limit in a vacuum, with ωB97M-V's solvation energy added: Hartree–Fock in quadruple zeta, MP2's correlation extrapolated from triple and quadruple zeta (both by PySCF), and Psi4's DLPNO-CCSD(T) less its local MP2 in triple zeta, with its normal cut-offs, but for a tight one on pairs and looser ones on triples. The bases are jun-cc-pV(n+d)Z for H, B to F and Al to Cl, cc-pwCVnZ for the d block, and aug-cc-pwCVnZ less its highest diffuse shell for the heavier p block, with core potentials from Cu on. The d block's outer cores and the heavier p block's d shells are correlated, and other cores are frozen. On 14 small reactions of ours, the local approximation was 0.014 eV (0.6% of their mean size) from canonical CCSD(T) on average, and at most 0.04 eV (3%), and bound every complex a little too weakly.", "charges_and_bond_orders": "Charges, Wiberg's bond orders (both in intrinsic atomic orbitals) and frontier levels are ωB97M-V's in SMD. Atoms are numbered by their lines in that point's own structure, and angles are in degrees.", "free_energies": "A free energy adds to each method's energy the zero-point and thermal terms of a rigid rotor and harmonic oscillator, with Grimme's free-rotor entropy for soft modes, at 1 mol/L. Each state is the lowest arrangement that was found for it, with no symmetry number or entropy of conformers, so values are for one bond. Changes of conformer and of hydrogen bonds, the moves of protons away from an intermediate's centre or within the reactants' and products' complexes, and a metal's uptake of water are all taken to be fast.", "barriers_and_rates": "The barrier is the largest rise in free energy along the path, from the separate reactants, their complex, or any intermediate that is reached before that rise's top. B3LYP-D4, with estimated thermal terms, judges which minima off the path are so reached. But where such a minimum seemed deep enough to raise the barrier, and its way in lay within about 30 kJ/mol of that top, ωB97M-V at 25 °C settles it for all methods. Every method's barrier is along the path that is lowest by ωB97M-V, which needn't be its own lowest. Rates are Eyring's, with no tunnelling or recrossing. The continuum is that of pure water at 25 °C at every temperature, which is a rough stand-in for a hot or concentrated bath, and its own entropy is counted in the energy. Bringing molecules together costs a gas's entropy here, so a barrier from the separate reactants probably grows too fast with temperature, by roughly 15 kJ/mol in 100 K, and these rates give no reliable activation energy."}, "known_errors": "These calculations missed their check against measurements, in every method. On 31 measured rates of molecules in water, ωB97M-V's barriers are 13 kJ/mol (17%) off on average, which is over a hundredfold in rate. It orders 49 of 53 clearly different pairs of molecules' rates rightly, but its differences are about as far off as the measured ones are large. Against 19 etch rates of Si, Ge and their compounds, each taken as one site's barrier, it's 27 kJ/mol (30%) off, and orders only 16 of 21 clear pairs rightly, so it doesn't predict selectivities. Its 22 activation energies are 30 kJ/mol (51%) too low on average. No molecule tested an oxidation, fluoride's attack on Si, or any bond of Si or Ge but Si–O, and nothing tested HfO₂, ZrO₂, a low-k film or any III–V compound but AlN. For Si–O bonds, ωB97M-V's barriers are 13 kJ/mol (19%) too high on average for four methylsiloxanes with H₃O⁺ and OH⁻, but 30 (30%) too low against six etch rates of silica. In our own tests, three new searches in place of the one, with an earlier and less thorough way of following them up, moved 102 barriers by 4 kJ/mol (6%) on average, 13 of them by over 10, and by at most 26. Converging and vibrating the structures again in a triple-zeta basis on every atom moved 21 smaller cases' barriers by 1.2 kJ/mol (1.4%) on average, and by at most 4. The forces leave out the grid's response. Adding it, on a finer grid, moved 34 structures' free energies by 0.3 kJ/mol on average (0.4% of a typical barrier), and by at most 3.", "separate_reactants": {"about": "The zero of every level is the cluster alone at 1 mol/L, and the etchant together with its waters at 1 mol/L, each in the continuum.", "cluster": {"centre": "Si2", "centre's_charge": 1.85, "centre's_neighbours": [{"atoms": "Si2–O5", "group": "O(Si), which leaves", "length_ang": 1.643, "bond_order": 0.69, "charge": -1.02, "hydrogen_bonds_accepted": 0}, {"atoms": "Si2–N1", "group": "NH₂", "length_ang": 1.702, "bond_order": 0.82, "charge": -1.06, "hydrogen_bonds_accepted": 0, "angle_from_the_leaving_atom": 107}, {"atoms": "Si2–N3", "group": "NH₂", "length_ang": 1.7, "bond_order": 0.83, "charge": -1.06, "hydrogen_bonds_accepted": 0, "angle_from_the_leaving_atom": 117}, {"atoms": "Si2–O4", "group": "OH", "length_ang": 1.658, "bond_order": 0.72, "charge": -0.92, "hydrogen_bonds_accepted": 0, "angle_from_the_leaving_atom": 101}], "highest_filled_eV": -9.888, "lowest_empty_eV": 0.752}, "etchant_with_its_waters": {"molecules": "HF₂⁻ + HF + 3 H₂O", "highest_filled_eV": -11.493}}, "mechanism": "associative: the centre takes a new group, and the bond breaks afterwards", "lowest_path_found": [{"point": "the reactants' complex", "molecules": "Si₂H₉N₂O₂⁺ + HF₂⁻ + F⁻ + 3 H₂O", "free_energy_at_25_C_kJ_per_mol": {"ωB97M-V": 4.0, "PBE0-D3(BJ)": -1.1, "r²SCAN-D4": -8.2, "LC-ωPBE-D3(BJ)": 3.6, "ωB97M-V in C-PCM": 13.9}, "energy_without_thermal_terms_by_ωB97M-V_kJ_per_mol": -68.4, "centre": "Si2", "centre's_charge": 1.89, "centre's_neighbours": [{"atoms": "Si2–O5", "group": "O(Si), which leaves", "length_ang": 1.616, "bond_order": 0.74, "charge": -1.01, "hydrogen_bonds_accepted": 0}, {"atoms": "Si2–N1", "group": "NH₃", "length_ang": 1.822, "bond_order": 0.55, "charge": -0.84, "hydrogen_bonds_accepted": 0, "angle_from_the_leaving_atom": 102}, {"atoms": "Si2–N3", "group": "NH₂", "length_ang": 1.683, "bond_order": 0.87, "charge": -1.06, "hydrogen_bonds_accepted": 0, "angle_from_the_leaving_atom": 110}, {"atoms": "Si2–O4", "group": "OH", "length_ang": 1.609, "bond_order": 0.84, "charge": -0.94, "hydrogen_bonds_accepted": 0, "angle_from_the_leaving_atom": 116}]}, {"point": "saddle 1", "what": "Between the two ends of its descents, Si2–F7 forms.", "unstable_mode_per_cm": "122i", "that_mode_mostly_changes": ["Si2–F7"], "free_energy_at_25_C_kJ_per_mol": {"ωB97M-V": 28.3, "PBE0-D3(BJ)": 31.4, "r²SCAN-D4": 14.6, "LC-ωPBE-D3(BJ)": 31.7, "ωB97M-V in C-PCM": 46.1}, "energy_without_thermal_terms_by_ωB97M-V_kJ_per_mol": -53.5, "centre": "Si2", "centre's_charge": 1.86, "centre's_neighbours": [{"atoms": "Si2–O5", "group": "O(Si), which leaves", "length_ang": 1.643, "bond_order": 0.7, "charge": -1.03, "hydrogen_bonds_accepted": 0}, {"atoms": "Si2–N1", "group": "NH₃", "length_ang": 1.833, "bond_order": 0.55, "charge": -0.81, "hydrogen_bonds_accepted": 0, "angle_from_the_leaving_atom": 100}, {"atoms": "Si2–N3", "group": "NH₂", "length_ang": 1.68, "bond_order": 0.88, "charge": -1.05, "hydrogen_bonds_accepted": 0, "angle_from_the_leaving_atom": 104}, {"atoms": "Si2–O4", "group": "OH", "length_ang": 1.641, "bond_order": 0.76, "charge": -0.91, "hydrogen_bonds_accepted": 0, "angle_from_the_leaving_atom": 103}, {"atoms": "Si2–F7", "group": "F", "length_ang": 2.41, "bond_order": 0.14, "charge": -0.68, "hydrogen_bonds_accepted": 2, "angle_from_the_leaving_atom": 177}]}, {"point": "intermediate 1", "what": "an adduct", "molecules": "Si₂H₉N₂O₂F + HF₂⁻ + 3 H₂O", "free_energy_at_25_C_kJ_per_mol": {"ωB97M-V": -42.2, "PBE0-D3(BJ)": -36.5, "r²SCAN-D4": -46.1, "LC-ωPBE-D3(BJ)": -36.7, "ωB97M-V in C-PCM": -31.6}, "energy_without_thermal_terms_by_ωB97M-V_kJ_per_mol": -123.1, "centre": "Si2", "centre's_charge": 1.85, "centre's_neighbours": [{"atoms": "Si2–O5", "group": "O(Si), which leaves", "length_ang": 1.67, "bond_order": 0.66, "charge": -1.03, "hydrogen_bonds_accepted": 0}, {"atoms": "Si2–N1", "group": "NH₃", "length_ang": 1.945, "bond_order": 0.45, "charge": -0.78, "hydrogen_bonds_accepted": 0, "angle_from_the_leaving_atom": 88}, {"atoms": "Si2–N3", "group": "NH₂", "length_ang": 1.732, "bond_order": 0.77, "charge": -1.02, "hydrogen_bonds_accepted": 1, "angle_from_the_leaving_atom": 122}, {"atoms": "Si2–O4", "group": "OH", "length_ang": 1.685, "bond_order": 0.68, "charge": -0.88, "hydrogen_bonds_accepted": 1, "angle_from_the_leaving_atom": 116}, {"atoms": "Si2–F7", "group": "F", "length_ang": 1.725, "bond_order": 0.49, "charge": -0.64, "hydrogen_bonds_accepted": 0, "angle_from_the_leaving_atom": 93}]}, {"point": "saddle 2", "what": "Between the two ends of its descents, H14 moves from O10 to N1.", "unstable_mode_per_cm": "969i", "that_mode_mostly_changes": ["N1–H14", "O10–H14"], "free_energy_at_25_C_kJ_per_mol": {"ωB97M-V": -7.9, "PBE0-D3(BJ)": -11.3, "r²SCAN-D4": -24.0, "LC-ωPBE-D3(BJ)": -10.2, "ωB97M-V in C-PCM": 0.1}, "energy_without_thermal_terms_by_ωB97M-V_kJ_per_mol": -82.4, "centre": "Si2", "centre's_charge": 1.88, "centre's_neighbours": [{"atoms": "Si2–O5", "group": "O(Si), which leaves", "length_ang": 1.656, "bond_order": 0.69, "charge": -1.02, "hydrogen_bonds_accepted": 0}, {"atoms": "Si2–N1", "group": "NH₂", "length_ang": 1.79, "bond_order": 0.63, "charge": -0.91, "hydrogen_bonds_accepted": 1, "angle_from_the_leaving_atom": 118}, {"atoms": "Si2–N3", "group": "NH₃", "length_ang": 1.941, "bond_order": 0.46, "charge": -0.79, "hydrogen_bonds_accepted": 0, "angle_from_the_leaving_atom": 88}, {"atoms": "Si2–O4", "group": "OH", "length_ang": 1.666, "bond_order": 0.74, "charge": -0.91, "hydrogen_bonds_accepted": 0, "angle_from_the_leaving_atom": 122}, {"atoms": "Si2–F9", "group": "F", "length_ang": 1.718, "bond_order": 0.5, "charge": -0.64, "hydrogen_bonds_accepted": 0, "angle_from_the_leaving_atom": 92}], "other_changing_bonds": [{"atoms": "N1–H14", "length_ang": 1.299, "bond_order": 0.42}, {"atoms": "O10–H14", "length_ang": 1.216, "bond_order": 0.43}], "other_imaginary_modes_counted_as_real_per_cm": ["11i"]}, {"point": "intermediate 2", "what": "an adduct", "molecules": "Si₂H₁₀N₂O₂F⁺ + 2 F⁻ + 3 H₂O", "free_energy_at_25_C_kJ_per_mol": {"ωB97M-V": -35.6, "PBE0-D3(BJ)": -32.4, "r²SCAN-D4": -44.2, "LC-ωPBE-D3(BJ)": -34.9, "ωB97M-V in C-PCM": -20.2}, "energy_without_thermal_terms_by_ωB97M-V_kJ_per_mol": -120.5, "centre": "Si2", "centre's_charge": 1.9, "centre's_neighbours": [{"atoms": "Si2–O5", "group": "O(Si), which leaves", "length_ang": 1.645, "bond_order": 0.68, "charge": -1.03, "hydrogen_bonds_accepted": 0}, {"atoms": "Si2–N1", "group": "NH₃", "length_ang": 1.958, "bond_order": 0.44, "charge": -0.76, "hydrogen_bonds_accepted": 0, "angle_from_the_leaving_atom": 90}, {"atoms": "Si2–N3", "group": "NH₃", "length_ang": 1.897, "bond_order": 0.51, "charge": -0.8, "hydrogen_bonds_accepted": 0, "angle_from_the_leaving_atom": 93}, {"atoms": "Si2–O4", "group": "OH", "length_ang": 1.629, "bond_order": 0.8, "charge": -0.95, "hydrogen_bonds_accepted": 0, "angle_from_the_leaving_atom": 122}, {"atoms": "Si2–F9", "group": "F", "length_ang": 1.644, "bond_order": 0.58, "charge": -0.6, "hydrogen_bonds_accepted": 0, "angle_from_the_leaving_atom": 115}]}, {"point": "saddle 3", "what": "Between the two ends of its descents, Si2–F8 forms.", "unstable_mode_per_cm": "90i", "that_mode_mostly_changes": ["Si2–F8"], "free_energy_at_25_C_kJ_per_mol": {"ωB97M-V": -17.2, "PBE0-D3(BJ)": -6.9, "r²SCAN-D4": -24.2, "LC-ωPBE-D3(BJ)": -11.7, "ωB97M-V in C-PCM": -2.9}, "energy_without_thermal_terms_by_ωB97M-V_kJ_per_mol": -107.0, "centre": "Si2", "centre's_charge": 1.88, "centre's_neighbours": [{"atoms": "Si2–O5", "group": "O(Si), which leaves", "length_ang": 1.668, "bond_order": 0.66, "charge": -1.02, "hydrogen_bonds_accepted": 0}, {"atoms": "Si2–N1", "group": "NH₃", "length_ang": 1.901, "bond_order": 0.51, "charge": -0.78, "hydrogen_bonds_accepted": 0, "angle_from_the_leaving_atom": 91}, {"atoms": "Si2–N3", "group": "NH₃", "length_ang": 1.927, "bond_order": 0.47, "charge": -0.76, "hydrogen_bonds_accepted": 0, "angle_from_the_leaving_atom": 89}, {"atoms": "Si2–O4", "group": "OH", "length_ang": 1.65, "bond_order": 0.74, "charge": -0.96, "hydrogen_bonds_accepted": 0, "angle_from_the_leaving_atom": 107}, {"atoms": "Si2–F8", "group": "F", "length_ang": 2.637, "bond_order": 0.09, "charge": -0.67, "hydrogen_bonds_accepted": 2, "angle_from_the_leaving_atom": 73}, {"atoms": "Si2–F9", "group": "F", "length_ang": 1.663, "bond_order": 0.55, "charge": -0.62, "hydrogen_bonds_accepted": 0, "angle_from_the_leaving_atom": 146}], "other_imaginary_modes_counted_as_real_per_cm": ["9i"]}, {"point": "intermediate 3", "what": "an adduct", "molecules": "Si₂H₁₀N₂O₂F₂ + F⁻ + 3 H₂O", "free_energy_at_25_C_kJ_per_mol": {"ωB97M-V": -95.7, "PBE0-D3(BJ)": -81.4, "r²SCAN-D4": -99.3, "LC-ωPBE-D3(BJ)": -88.2, "ωB97M-V in C-PCM": -77.6}, "energy_without_thermal_terms_by_ωB97M-V_kJ_per_mol": -192.6, "centre": "Si2", "centre's_charge": 1.86, "centre's_neighbours": [{"atoms": "Si2–O5", "group": "O(Si), which leaves", "length_ang": 1.721, "bond_order": 0.6, "charge": -1.03, "hydrogen_bonds_accepted": 0}, {"atoms": "Si2–N1", "group": "NH₃", "length_ang": 1.949, "bond_order": 0.46, "charge": -0.77, "hydrogen_bonds_accepted": 0, "angle_from_the_leaving_atom": 178}, {"atoms": "Si2–N3", "group": "NH₃", "length_ang": 1.966, "bond_order": 0.43, "charge": -0.77, "hydrogen_bonds_accepted": 0, "angle_from_the_leaving_atom": 90}, {"atoms": "Si2–O4", "group": "OH", "length_ang": 1.737, "bond_order": 0.59, "charge": -0.92, "hydrogen_bonds_accepted": 1, "angle_from_the_leaving_atom": 94}, {"atoms": "Si2–F8", "group": "F", "length_ang": 1.701, "bond_order": 0.51, "charge": -0.65, "hydrogen_bonds_accepted": 0, "angle_from_the_leaving_atom": 94}, {"atoms": "Si2–F9", "group": "F", "length_ang": 1.74, "bond_order": 0.46, "charge": -0.61, "hydrogen_bonds_accepted": 1, "angle_from_the_leaving_atom": 93}]}, {"point": "saddle 4", "what": "Between the two ends of its descents, Si2–O5 breaks.", "unstable_mode_per_cm": "112i", "that_mode_mostly_changes": ["Si2–O5"], "free_energy_at_25_C_kJ_per_mol": {"ωB97M-V": 0.7, "PBE0-D3(BJ)": 5.6, "r²SCAN-D4": -11.2, "LC-ωPBE-D3(BJ)": 7.7, "ωB97M-V in C-PCM": 15.7}, "energy_without_thermal_terms_by_ωB97M-V_kJ_per_mol": -91.8, "centre": "Si2", "centre's_charge": 1.93, "centre's_neighbours": [{"atoms": "Si2–O5", "group": "O(Si), which leaves", "length_ang": 2.842, "bond_order": 0.07, "charge": -1.06, "hydrogen_bonds_accepted": 3}, {"atoms": "Si2–N1", "group": "NH₃", "length_ang": 1.86, "bond_order": 0.54, "charge": -0.8, "hydrogen_bonds_accepted": 0, "angle_from_the_leaving_atom": 66}, {"atoms": "Si2–N3", "group": "NH₃", "length_ang": 1.901, "bond_order": 0.49, "charge": -0.8, "hydrogen_bonds_accepted": 0, "angle_from_the_leaving_atom": 85}, {"atoms": "Si2–O4", "group": "OH", "length_ang": 1.666, "bond_order": 0.74, "charge": -0.91, "hydrogen_bonds_accepted": 0, "angle_from_the_leaving_atom": 82}, {"atoms": "Si2–F8", "group": "F", "length_ang": 1.679, "bond_order": 0.54, "charge": -0.62, "hydrogen_bonds_accepted": 0, "angle_from_the_leaving_atom": 85}, {"atoms": "Si2–F9", "group": "F", "length_ang": 1.634, "bond_order": 0.59, "charge": -0.6, "hydrogen_bonds_accepted": 0, "angle_from_the_leaving_atom": 167}]}, {"point": "the products' complex", "molecules": "SiH₈N₂O₂F₂ + SiH₄O + F⁻ + 2 H₂O", "free_energy_at_25_C_kJ_per_mol": {"ωB97M-V": -75.6, "PBE0-D3(BJ)": -59.8, "r²SCAN-D4": -77.2, "LC-ωPBE-D3(BJ)": -68.3, "ωB97M-V in C-PCM": -47.9}, "energy_without_thermal_terms_by_ωB97M-V_kJ_per_mol": -162.7, "centre": "Si2", "centre's_charge": 1.87, "centre's_neighbours": [{"atoms": "Si2–O5", "group": "OH(Si), which leaves", "length_ang": 5.203, "bond_order": 0, "charge": -0.96, "hydrogen_bonds_accepted": 0}, {"atoms": "Si2–N1", "group": "NH₃", "length_ang": 1.948, "bond_order": 0.44, "charge": -0.77, "hydrogen_bonds_accepted": 0}, {"atoms": "Si2–N3", "group": "NH₃", "length_ang": 1.975, "bond_order": 0.44, "charge": -0.77, "hydrogen_bonds_accepted": 0}, {"atoms": "Si2–O4", "group": "OH", "length_ang": 1.723, "bond_order": 0.61, "charge": -0.96, "hydrogen_bonds_accepted": 0}, {"atoms": "Si2–F8", "group": "F", "length_ang": 1.706, "bond_order": 0.51, "charge": -0.65, "hydrogen_bonds_accepted": 0}, {"atoms": "Si2–F9", "group": "F", "length_ang": 1.763, "bond_order": 0.44, "charge": -0.6, "hydrogen_bonds_accepted": 2}, {"atoms": "Si2–O11", "group": "OH", "length_ang": 1.727, "bond_order": 0.62, "charge": -0.95, "hydrogen_bonds_accepted": 0}]}], "another_path": {"mechanism": "associative: the centre takes a new group, and the bond breaks afterwards", "points": ["the reactants' complex", "saddle 1", "intermediate 1", "saddle 2", "intermediate 2", "saddle 3", "intermediate 3", {"point": "saddle 5", "what": "Between the two ends of its descents, H23 moves from O4 to O10.", "unstable_mode_per_cm": "791i", "that_mode_mostly_changes": ["O4–H23", "O10–H23"], "free_energy_at_25_C_kJ_per_mol": {"ωB97M-V": -10.0, "PBE0-D3(BJ)": -1.0, "r²SCAN-D4": -25.3, "LC-ωPBE-D3(BJ)": -4.4, "ωB97M-V in C-PCM": 7.2}, "energy_without_thermal_terms_by_ωB97M-V_kJ_per_mol": -91.9, "centre": "Si2", "centre's_charge": 1.85, "centre's_neighbours": [{"atoms": "Si2–O5", "group": "O(Si), which leaves", "length_ang": 1.817, "bond_order": 0.47, "charge": -0.97, "hydrogen_bonds_accepted": 1}, {"atoms": "Si2–N1", "group": "NH₃", "length_ang": 1.955, "bond_order": 0.44, "charge": -0.75, "hydrogen_bonds_accepted": 0, "angle_from_the_leaving_atom": 89}, {"atoms": "Si2–N3", "group": "NH₃", "length_ang": 1.943, "bond_order": 0.45, "charge": -0.76, "hydrogen_bonds_accepted": 0, "angle_from_the_leaving_atom": 91}, {"atoms": "Si2–O4", "group": "O", "length_ang": 1.664, "bond_order": 0.73, "charge": -1.04, "hydrogen_bonds_accepted": 2, "angle_from_the_leaving_atom": 94}, {"atoms": "Si2–F8", "group": "F", "length_ang": 1.747, "bond_order": 0.46, "charge": -0.65, "hydrogen_bonds_accepted": 0, "angle_from_the_leaving_atom": 85}, {"atoms": "Si2–F9", "group": "F", "length_ang": 1.719, "bond_order": 0.49, "charge": -0.66, "hydrogen_bonds_accepted": 0, "angle_from_the_leaving_atom": 172}], "other_changing_bonds": [{"atoms": "O4–H23", "length_ang": 1.238, "bond_order": 0.41}, {"atoms": "O10–H23", "length_ang": 1.19, "bond_order": 0.46}]}, {"point": "intermediate 4", "what": "an adduct", "molecules": "Si₂H₉N₂O₂F₂⁻ + HF + 3 H₂O", "free_energy_at_25_C_kJ_per_mol": {"ωB97M-V": -23.8, "PBE0-D3(BJ)": -12.1, "r²SCAN-D4": -35.3, "LC-ωPBE-D3(BJ)": -17.9, "ωB97M-V in C-PCM": -4.6}, "energy_without_thermal_terms_by_ωB97M-V_kJ_per_mol": -106.8, "centre": "Si2", "centre's_charge": 1.85, "centre's_neighbours": [{"atoms": "Si2–O5", "group": "O(Si), which leaves", "length_ang": 1.824, "bond_order": 0.47, "charge": -0.96, "hydrogen_bonds_accepted": 1}, {"atoms": "Si2–N1", "group": "NH₃", "length_ang": 1.955, "bond_order": 0.44, "charge": -0.75, "hydrogen_bonds_accepted": 0, "angle_from_the_leaving_atom": 90}, {"atoms": "Si2–N3", "group": "NH₃", "length_ang": 1.953, "bond_order": 0.44, "charge": -0.75, "hydrogen_bonds_accepted": 0, "angle_from_the_leaving_atom": 89}, {"atoms": "Si2–O4", "group": "O", "length_ang": 1.651, "bond_order": 0.75, "charge": -1.04, "hydrogen_bonds_accepted": 3, "angle_from_the_leaving_atom": 94}, {"atoms": "Si2–F8", "group": "F", "length_ang": 1.75, "bond_order": 0.46, "charge": -0.64, "hydrogen_bonds_accepted": 0, "angle_from_the_leaving_atom": 85}, {"atoms": "Si2–F9", "group": "F", "length_ang": 1.72, "bond_order": 0.49, "charge": -0.66, "hydrogen_bonds_accepted": 0, "angle_from_the_leaving_atom": 170}], "imaginary_modes_counted_as_real_per_cm": ["11i"]}, {"point": "saddle 6", "what": "Between the two ends of its descents, Si2–O5 breaks and H15 moves from F7 to O5.", "unstable_mode_per_cm": "76i", "that_mode_mostly_changes": ["Si2–O5"], "free_energy_at_25_C_kJ_per_mol": {"ωB97M-V": 1.5, "PBE0-D3(BJ)": 15.0, "r²SCAN-D4": -9.1, "LC-ωPBE-D3(BJ)": 10.8, "ωB97M-V in C-PCM": 24.5}, "energy_without_thermal_terms_by_ωB97M-V_kJ_per_mol": -88.5, "centre": "Si2", "centre's_charge": 1.88, "centre's_neighbours": [{"atoms": "Si2–O5", "group": "OH(Si), which leaves", "length_ang": 2.46, "bond_order": 0.15, "charge": -0.91, "hydrogen_bonds_accepted": 0}, {"atoms": "Si2–N1", "group": "NH₃", "length_ang": 1.936, "bond_order": 0.46, "charge": -0.75, "hydrogen_bonds_accepted": 0, "angle_from_the_leaving_atom": 86}, {"atoms": "Si2–N3", "group": "NH₃", "length_ang": 1.934, "bond_order": 0.46, "charge": -0.75, "hydrogen_bonds_accepted": 0, "angle_from_the_leaving_atom": 85}, {"atoms": "Si2–O4", "group": "O", "length_ang": 1.604, "bond_order": 0.88, "charge": -1.06, "hydrogen_bonds_accepted": 3, "angle_from_the_leaving_atom": 84}, {"atoms": "Si2–F8", "group": "F", "length_ang": 1.682, "bond_order": 0.52, "charge": -0.61, "hydrogen_bonds_accepted": 0, "angle_from_the_leaving_atom": 73}, {"atoms": "Si2–F9", "group": "F", "length_ang": 1.656, "bond_order": 0.56, "charge": -0.62, "hydrogen_bonds_accepted": 0, "angle_from_the_leaving_atom": 169}], "other_changing_bonds": [{"atoms": "O5–H15", "length_ang": 1.029, "bond_order": 0.64}, {"atoms": "F7–H15", "length_ang": 1.45, "bond_order": 0.19}]}, "the products' complex"]}, "net_reaction": {"about": "That bond's reaction with the neutral reagent, between separate molecules in the continuum with no explicit water, each at 1 mol/L but for water, which is pure. Against eight measured equilibria, ωB97M-V's net reactions are 28 kJ/mol (109%) too favourable for the four in which HF replaces a borate's OH, and 6 (47%) off on average for the rest. Against the NBS tables (Wagman et al., J. Phys. Chem. Ref. Data 11, Suppl. 2, 1982), ωB97M-V in SMD hydrates a lone HF 14 kJ/mol (43%) too weakly, and a water 4 kJ/mol (16%) too strongly, which by itself makes the side with HF too high.", "smiles": "F + N[Si](N)(O)O[SiH3] >> N[Si](N)(O)F + O[SiH3]", "free_energy_at_25_C_kJ_per_mol": {"ωB97M-V": -36.8, "PBE0-D3(BJ)": -34.5, "r²SCAN-D4": -38.9, "LC-ωPBE-D3(BJ)": -34.2, "CCSD(T)": -34.3, "ωB97M-V in C-PCM": -33.5}, "energy_without_thermal_terms_by_ωB97M-V_kJ_per_mol": -30.0}, "other_saddles_or_held_points": {"about": "These are the structures' own B3LYP-D4 energies, with no thermal terms, above the reactants' complex. None is on the paths above.", "list": [{"between": ["intermediate 2", "an adduct"], "is_a_saddle": true, "energy_kJ_per_mol": 11.5, "changing_bonds_ang": ["O–H 1.25", "F–H 1.26", "O–H 1.11", "O–H 1.17"]}, {"between": ["the products' complex", "an adduct"], "is_a_saddle": true, "energy_kJ_per_mol": 16.9, "changing_bonds_ang": ["Si–O 3.31"]}, {"between": ["an adduct", "an adduct"], "is_a_saddle": true, "energy_kJ_per_mol": 20.1, "changing_bonds_ang": ["F–H 1.29", "O–H 1.23", "O–H 1.09", "O–H 1.19"]}, {"between": ["intermediate 2", "an adduct"], "is_a_saddle": true, "energy_kJ_per_mol": 22.6, "changing_bonds_ang": ["Si–O 2.81"]}, {"between": ["the reactants' complex", "an adduct"], "is_a_saddle": true, "energy_kJ_per_mol": 38.4, "changing_bonds_ang": ["Si–F 2.53", "F–H 1.13", "F–H 1.16"]}, {"between": ["intermediate 3", "an adduct"], "is_a_saddle": true, "energy_kJ_per_mol": 38.7, "changing_bonds_ang": ["O–H 1.98", "O–H 1.80"]}, {"between": ["the reactants' complex", "intermediate 2"], "is_a_saddle": true, "energy_kJ_per_mol": 39.7, "changing_bonds_ang": ["Si–F 2.56"]}]}, "starts_in_the_search": 9315, "series": ["Si–OSiH₃, with OH or NH₂ on the centre, in which what changes is the number of NH₂ groups on the centre", "Si(NH₂)₂(OH)–OSiH₃ with each etchant"], "structures_ang": {"the separate cluster": ["N 0.724 0.107 1.628", "Si -0.572 0.125 0.525", "N -0.948 1.754 0.217", "O -1.983 -0.631 0.955", "O -0.111 -0.798 -0.753", "Si 1.092 -1.103 -1.828", "H 1.263 -0.742 1.788", "H 0.705 0.691 2.461", "H -1.824 2.013 -0.232", "H -0.217 2.435 0.027", "H -2.483 -0.242 1.688", "H 0.589 -2.088 -2.815", "H 2.276 -1.665 -1.131", "H 1.488 0.143 -2.530"], "the reactants' complex": ["N -0.981 1.256 -0.015", "Si -1.055 0.242 1.497", "N -2.335 0.681 2.498", "O -1.246 -1.281 1.014", "O 0.353 0.601 2.204", "Si 1.772 0.240 2.958", "F 1.415 1.333 -1.062", "F -2.643 0.176 -2.010", "F -1.145 -1.194 -3.082", "O 2.416 -0.963 -0.502", "O 0.847 0.641 -3.559", "O 0.085 -2.292 -0.967", "H -0.003 1.271 -0.454", "H -1.223 2.236 0.173", "H 1.072 0.922 -2.637", "H -2.291 1.508 3.089", "H -0.730 -1.678 0.235", "H 2.864 0.986 2.295", "H 1.673 0.657 4.377", "H 2.027 -1.217 2.882", "H 0.972 -1.858 -0.875", "H -1.954 -0.476 -2.528", "H -3.293 0.411 2.288", "H 3.133 -1.132 -1.131", "H 2.086 -0.041 -0.717", "H 0.144 -0.032 -3.439", "H -1.645 0.920 -0.744", "H -0.316 -1.917 -1.787"], "saddle 1": ["N 0.599 0.551 -0.227", "Si -0.959 0.440 -1.186", "N -2.355 0.565 -0.260", "O -0.755 -0.652 -2.394", "O -0.892 1.877 -1.980", "Si -0.739 2.592 -3.451", "F -0.943 -1.668 -0.019", "F 1.690 -2.396 2.637", "F 0.141 0.997 2.391", "O 1.683 -2.269 -0.050", "O -0.496 -1.369 2.409", "O 2.638 0.117 2.973", "H 1.131 -0.338 -0.204", "H 0.422 0.811 0.783", "H -2.947 1.389 -0.307", "H -2.692 -0.164 0.358", "H -0.782 -1.569 -2.075", "H 0.609 2.333 -4.013", "H -0.926 4.050 -3.269", "H -1.765 2.074 -4.389", "H 2.411 -0.837 2.879", "H 0.437 -1.856 2.547", "H 1.810 -2.359 0.925", "H 0.705 -2.266 -0.142", "H -0.744 -1.528 1.424", "H -0.277 -0.350 2.463", "H 1.221 1.268 -0.618", "H 1.776 0.558 2.796"], "intermediate 1": ["N -0.706 0.907 -0.194", "Si 1.135 0.299 -0.338", "N 1.182 0.825 -1.988", "O 0.561 -1.231 0.071", "O 1.516 1.313 0.933", "Si 2.884 1.615 1.792", "F 2.748 -0.303 -0.448", "F -3.505 -2.102 -0.405", "F -2.575 -0.579 -1.836", "O -1.766 0.464 2.598", "O -0.410 -1.169 -3.387", "O -1.610 -2.060 1.550", "H -1.363 0.390 -0.804", "H -0.798 1.899 -0.429", "H 0.576 1.578 -2.307", "H 2.093 0.894 -2.438", "H 1.252 -1.909 0.096", "H 3.378 0.393 2.476", "H 3.963 2.158 0.930", "H 2.540 2.629 2.819", "H -2.337 -2.124 0.892", "H -3.064 -1.373 -1.102", "H -1.051 0.545 3.247", "H -1.751 -0.487 2.322", "H 0.219 -0.539 -2.963", "H -1.235 -1.032 -2.872", "H -1.055 0.811 0.773", "H -0.822 -1.810 1.013"], "saddle 2": ["N -1.416 -0.675 0.602", "Si -0.890 -0.774 -1.106", "N -0.479 1.122 -1.063", "O -1.959 -0.437 -2.339", "O 0.715 -1.054 -1.403", "Si 1.706 -2.367 -1.466", "F -0.257 2.062 2.867", "F 2.661 -0.324 1.449", "F -1.260 -2.452 -1.133", "O 0.355 -0.289 2.340", "O 2.221 1.695 -0.056", "O -2.119 2.231 1.120", "H -1.936 -1.503 0.900", "H -0.454 -0.520 1.462", "H -1.162 1.690 -0.537", "H -0.438 1.500 -2.013", "H -2.442 -1.209 -2.667", "H 3.090 -1.868 -1.639", "H 1.623 -3.166 -0.220", "H 1.363 -3.233 -2.622", "H 0.452 1.306 -0.642", "H -1.998 0.147 0.807", "H 1.316 -0.320 1.967", "H 0.154 0.687 2.595", "H 2.791 1.622 -0.836", "H 2.445 0.893 0.509", "H -2.673 3.005 1.294", "H -1.407 2.231 1.832"], "intermediate 2": ["N 1.929 -0.587 2.027", "Si 0.281 -0.624 0.971", "N -1.283 -0.873 -0.073", "O 0.958 0.481 -0.017", "O -0.584 -0.199 2.304", "Si -1.241 0.953 3.264", "F -0.684 -1.952 -2.424", "F -0.205 1.785 -1.827", "F 0.570 -2.234 0.812", "O 1.530 1.046 -3.686", "O -2.505 1.829 -0.653", "O 1.780 -1.616 -2.836", "H 1.888 -1.210 2.840", "H 2.130 0.353 2.384", "H 0.790 -1.788 -2.685", "H -1.808 0.005 -0.217", "H 0.453 0.955 -0.755", "H -2.138 0.290 4.239", "H -2.018 1.921 2.449", "H -0.172 1.682 3.991", "H -1.928 -1.522 0.386", "H 2.747 -0.869 1.478", "H 0.866 1.361 -3.022", "H 1.678 0.106 -3.437", "H -1.629 1.900 -1.127", "H -2.384 2.318 0.175", "H 2.045 -2.232 -3.533", "H -1.066 -1.282 -1.027"], "saddle 3": ["N -0.485 0.680 -1.384", "Si 0.399 -0.581 -0.270", "N 0.998 -1.755 1.136", "O 1.183 -1.445 -1.437", "O 1.467 0.582 0.267", "Si 1.616 1.831 1.316", "F -1.915 -0.417 -3.391", "F -0.781 0.735 1.686", "F -1.088 -1.296 -0.063", "O -0.403 -0.862 3.629", "O 0.249 -1.535 -3.976", "O -2.392 2.249 0.422", "H 0.186 1.300 -1.846", "H -1.116 1.289 -0.842", "H -1.790 1.697 1.002", "H 0.598 -1.513 2.060", "H 0.846 -1.459 -2.370", "H 1.606 1.422 2.739", "H 2.976 2.382 1.048", "H 0.662 2.938 1.067", "H 2.017 -1.732 1.235", "H -1.075 0.242 -2.140", "H -1.194 -1.411 3.738", "H -0.641 -0.193 2.921", "H 0.077 -2.457 -4.216", "H -0.665 -1.121 -3.802", "H -2.072 3.158 0.521", "H 0.735 -2.727 0.950"], "intermediate 3": ["N 0.531 -1.612 0.409", "Si -0.995 -0.707 -0.396", "N -0.332 0.990 0.344", "O -1.839 -1.024 1.088", "O -2.317 0.136 -1.108", "Si -2.600 0.773 -2.579", "F 1.612 0.232 2.218", "F -1.395 -2.199 -1.107", "F 0.046 -0.371 -1.749", "O 3.642 0.763 0.739", "O -0.601 -0.491 3.519", "O 2.673 0.507 -1.857", "H 1.047 -1.042 1.107", "H 0.218 -2.459 0.891", "H 1.748 0.201 -1.788", "H 0.041 1.604 -0.384", "H -2.749 -0.698 1.060", "H -4.000 1.271 -2.607", "H -2.444 -0.223 -3.674", "H -1.702 1.923 -2.875", "H -1.102 1.494 0.789", "H 1.205 -1.908 -0.302", "H 3.907 1.677 0.918", "H 2.870 0.586 1.354", "H 0.266 -0.203 3.147", "H -1.121 -0.699 2.708", "H 2.985 0.601 -0.927", "H 0.408 0.879 1.062"], "saddle 4": ["N 0.998 0.804 1.142", "Si 0.548 1.914 -0.281", "N -1.277 1.521 0.083", "O 0.103 2.049 -1.881", "O 0.750 -0.837 -0.969", "Si 1.910 -1.145 -2.042", "F -1.175 0.834 2.722", "F 2.185 1.975 -0.648", "F 0.473 3.372 0.452", "O 0.135 -2.762 0.866", "O -1.979 -1.554 2.267", "O -1.807 -0.910 -1.452", "H 1.085 -0.130 0.699", "H 0.267 0.763 1.895", "H -0.806 -0.954 -1.323", "H -1.594 0.666 -0.415", "H 0.843 2.139 -2.500", "H 1.892 -0.214 -3.214", "H 3.284 -1.043 -1.455", "H 1.814 -2.526 -2.615", "H -1.459 1.375 1.099", "H 1.901 1.050 1.556", "H 0.375 -2.088 0.180", "H -0.603 -2.349 1.369", "H -2.144 -1.985 3.118", "H -1.680 -0.622 2.494", "H -2.160 -1.627 -0.904", "H -1.877 2.283 -0.246"], "the products' complex": ["N 0.480 0.935 0.862", "Si 1.013 -0.862 0.333", "N -0.533 -0.914 -0.895", "O 1.979 -0.141 -0.899", "O -1.535 2.899 -2.204", "Si -0.022 2.808 -2.842", "F -2.053 1.372 -0.268", "F 1.299 -2.466 -0.170", "F -0.152 -1.435 1.525", "O 0.383 -3.524 3.226", "O 2.274 -0.860 1.513", "O -2.710 -0.206 1.776", "H 1.185 1.612 0.560", "H -1.764 2.294 -1.425", "H -2.549 0.416 1.026", "H -1.186 -0.116 -0.803", "H 2.499 -0.791 -1.390", "H 0.059 3.824 -3.919", "H 0.255 1.465 -3.419", "H 1.024 3.092 -1.823", "H -0.211 -0.929 -1.866", "H 0.425 1.003 1.881", "H 1.005 -4.098 2.754", "H 0.190 -2.803 2.592", "H -0.434 1.254 0.490", "H 2.048 -1.342 2.320", "H -1.885 -0.722 1.816", "H -1.082 -1.765 -0.750"], "saddle 5": ["N 1.716 0.236 1.879", "Si 0.967 0.790 0.160", "N 0.208 1.577 -1.446", "O 1.321 -0.654 -0.589", "O -0.670 0.231 0.717", "Si -1.877 1.173 1.343", "F -1.038 -2.125 1.157", "F 0.567 2.290 0.962", "F 2.474 1.522 -0.227", "O -0.186 -1.725 -2.163", "O -2.168 -0.012 -2.323", "O 1.794 -2.743 0.891", "H 1.129 0.504 2.673", "H 1.842 -0.783 1.922", "H -0.854 -1.151 0.934", "H 0.865 1.478 -2.224", "H 1.663 -1.945 0.277", "H -3.072 0.295 1.450", "H -1.567 1.681 2.702", "H -2.216 2.309 0.453", "H 0.020 2.577 -1.343", "H 2.636 0.657 2.036", "H 0.533 -1.191 -1.379", "H -0.453 -2.559 -1.753", "H -1.456 -0.729 -2.293", "H -2.388 0.086 -3.260", "H 0.885 -2.915 1.188", "H -0.673 1.127 -1.745"], "intermediate 4": ["N 0.936 0.630 1.900", "Si 0.435 0.910 0.031", "N -0.151 1.399 -1.767", "O 0.969 -0.582 -0.432", "O -1.254 0.336 0.408", "Si -2.487 1.264 1.010", "F -1.958 -1.938 0.000", "F -0.163 2.475 0.538", "F 1.932 1.711 -0.247", "O -0.241 -1.729 -2.404", "O 3.476 -0.992 -0.893", "O 0.669 -2.530 1.248", "H 0.512 1.297 2.550", "H 0.673 -0.313 2.203", "H -1.618 -0.984 0.158", "H 0.646 1.689 -2.341", "H 0.807 -1.770 0.582", "H -3.643 0.343 1.168", "H -2.175 1.830 2.344", "H -2.897 2.347 0.084", "H -0.828 2.166 -1.789", "H 1.951 0.704 2.016", "H 0.266 -1.285 -1.636", "H -1.034 -2.067 -1.959", "H 2.486 -0.804 -0.709", "H 3.536 -1.955 -0.954", "H -0.269 -2.747 1.126", "H -0.575 0.593 -2.238"], "saddle 6": ["N 1.110 0.750 1.802", "Si 0.710 1.086 -0.062", "N -0.036 1.538 -1.788", "O 1.091 -0.407 -0.509", "O -1.499 0.116 0.418", "Si -2.735 1.022 1.033", "F -1.928 -2.290 -0.002", "F -0.258 2.332 0.520", "F 2.062 2.016 -0.286", "O -0.426 -1.823 -2.192", "O 3.614 -1.075 -0.821", "O 0.544 -2.523 1.047", "H 1.183 1.596 2.375", "H 0.379 0.166 2.220", "H -1.676 -0.883 0.242", "H 0.558 1.193 -2.547", "H 0.833 -1.728 0.517", "H -3.920 0.143 1.222", "H -2.370 1.602 2.349", "H -3.109 2.118 0.106", "H -0.176 2.542 -1.933", "H 1.987 0.230 1.900", "H 0.195 -1.263 -1.646", "H -1.075 -2.105 -1.507", "H 2.649 -0.811 -0.697", "H 3.636 -2.022 -0.619", "H -0.396 -2.602 0.765", "H -0.949 1.087 -1.905"]}, "run_times": ["search by a learned potential (OrbMol-v2) plus a model of solvation (28 atoms): 717 s on 32 vCPUs (Intel Xeon).", "convergence of saddles, with the descents to their ends, by B3LYP-D4 in C-PCM water, in PySCF, 14 runs (28 atoms): 408 to 1,178 s each on 8 vCPUs (AMD EPYC, Intel Xeon).", "relaxation of the lowest candidates by B3LYP-D4 in C-PCM water, in PySCF, 7 runs (28 atoms): 90 to 658 s each on 8 vCPUs (AMD EPYC, Intel Xeon).", "vibrations by B3LYP-D4 in C-PCM water, in PySCF, 12 runs (28 atoms): 438 to 980 s each on 32 vCPUs (AMD EPYC).", "def2-TZVPD single points in PySCF, in four functionals in SMD water, and in ωB97M-V also in C-PCM and a vacuum, 23 runs (2 to 28 atoms): 11 to 1,783 s each on 4 vCPUs (AMD EPYC, Intel Xeon).", "search by a learned potential (OrbMol-v2) plus a model of solvation, 2 runs (14 atoms): 141 to 416 s each on 16 vCPUs (AMD EPYC).", "relaxation of the lowest candidates by B3LYP-D4 in C-PCM water, in PySCF, 5 runs (2 to 14 atoms): 12 to 174 s each on 4 vCPUs (AMD EPYC).", "vibrations by B3LYP-D4 in C-PCM water, in PySCF (14 atoms): 98 s on 16 vCPUs (Intel Xeon).", "vibrations by B3LYP-D4 in C-PCM water, in PySCF, 4 runs (2 to 14 atoms): 7 to 177 s each on 4 vCPUs (AMD EPYC).", "search by a learned potential (OrbMol-v2) plus a model of solvation, 3 runs (2 to 10 atoms): 11 to 41 s each on 4 vCPUs (AMD EPYC)."]}